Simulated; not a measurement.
{"formula": "Cs5PuO6", "space_group": "C2/m", "property": "Bader charges", "method": {"name": "r²SCAN+U (U = 1 eV on Pu), with Bader's analysis of the density", "program": "our DFT code", "known_error": "In our tests on over 100 crystals, our DFT code's and VASP's mean charges of an element differed by 0.01 e in the median, and by about 0.3 e at most, in perchlorates, where our DFT code's match a calculation with all the electrons."}, "notes": ["A Bader charge is not an oxidation state: in a salt it's usually smaller, and in an alloy it also counts how the atoms share the space.", "Our own script averages the atoms' charges, and gives any maximum of the density on a bond between two like atoms of a non-metal or metalloid to those atoms.", "The values leave out spin–orbit coupling.", "The remaining notes are on the crystal's structure and ground state.", "With spin–orbit coupling a gap in r²SCAN+U is usually too narrow, so it needn't be nearer the real one than the gap without.", "r²SCAN+U can choose the wrong magnetic order, or give one to a crystal that really has none."], "caution": "The crystal's structure or ground state is in some doubt; see the notes after the results.", "structure": {"cell": {"a": 7.113, "b": 12.29, "c": 6.87, "beta": 109.9}, "sites": [["Cs", "2a", 0, 0, 0], ["Cs", "4g", 0, 0.3349, 0], ["Cs", "4h", 0, 0.1667, 0.5], ["Pu", "2d", 0, 0.5, 0.5], ["O", "4i", 0.3308, 0, 0.6868], ["O", "8j", 0.1763, 0.3846, 0.681]], "relaxed_in": "r²SCAN+U (U = 1 eV on Pu)", "starting_structure": "a calculated one from the Alexandria database"}, "values": {"mean_charges_e": {"Cs": 0.83, "Pu": 2.7, "O": -1.14}, "mean_basin_volumes_Å3": {"Cs": 34.3, "Pu": 13.3, "O": 16.2}}, "ground_state": {"method": "r²SCAN+U", "program": "our DFT code", "energy_above_hull_meV_per_atom": 0, "magnetic_order": "ferromagnetic", "kind_of_order_is_decided_in_this_method": false}, "notes_on_the_results": {"notes": ["The remaining notes are on the crystal's structure and ground state.", "The ground state's moments on plutonium are the spins alone, without the orbital moments that spin–orbit coupling brings. The real moments on plutonium, and their order, may be quite different, or they may vanish.", "The magnetic order is undecided, since the lowest states are too close to rank with confidence."]}, "run_times": {"this_property": ["Our DFT code, r²SCAN+U single point with Bader charges (12 atoms, 162 k-points, spin-polarised): 19 s on 16 vCPUs (AMD EPYC)."]}}